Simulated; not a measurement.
{"formula": "Fe3Cu", "space_group": "Cmmm", "property": "optical response and colour of a metal", "method": {"name": "r²SCAN", "program": "dft", "known_error": "In our tests on 21 metals, its reflectance near 633 nm missed the measured one by 4 percentage points in the median, but by 19 to 28 in copper, TiN and AuAl₂, and in an earlier test by 38 in VN."}, "notes": ["The spectrum is that of independent particles, without local fields or spin–orbit coupling. The free electrons' damping isn't calculated, but taken as 0.1 eV. The transitions between bands are smeared by 0.1 eV, and their lifetimes, which would smooth peaks and dips, are left out.", "A reflectance is a flat surface's at normal incidence, and the colour is that of its mirror reflection in daylight. They and ε are means over polarisations. The film is free-standing and has that mean ε, and the sunlight is AM1.5G. The sphere is far smaller than the wavelength, and a value for a range is a mean over photon energy. The dip is the lowest clear local minimum from 390 to 750 nm, and its place is only rough.", "r²SCAN puts the filled d bands of Cu too high, so any transitions from them begin too low, in a true metal by some tenths of an eV. These are the figures of the magnetic order that is given, and can change much with that order. The plasma energy and colour can be far off if the moments are false.", "The lowest plasmon is taken as the first energy at which ε₁ rises through zero with an ε₂ under 2, or under 5 if that zero is sharp. The strongest peak of energy loss can lie far higher. Over 8 eV ε₁ often grazes zero, so the plasmon can be many eV wide, and another zero could have counted. Its energy hasn't been tested against measurement.", "The remaining notes are on the crystal's structure and ground state.", "r²SCAN puts the magnetic metals Cr, Fe and Co too low in energy beside many of their compounds, so one that has been made can seem unstable, most of all where that element is among its competing phases.", "r²SCAN can give a metal moments that are too large, or that the real one lacks, and can choose the wrong order."], "caution": "The crystal's structure or ground state is in some doubt; see the notes after the results.", "structure": {"cell": {"a": 2.896, "b": 3.981, "c": 8.133}, "sites": [["Fe", "2a", 0, 0, 0], ["Fe", "4l", 0, 0.5, 0.2478], ["Cu", "2d", 0, 0, 0.5]], "relaxed_in": "r²SCAN", "starting_structure": "a calculated one from the Alexandria database"}, "values": {"unscreened_plasma_energy_of_free_electrons_eV": 6.46, "least_unscreened_plasma_energy_over_polarisations_eV": 5.67, "polarisation_of_plasmon_and_onset": "along a", "lowest_plasmon_eV": 15.28, "interband_onset_eV": null, "reflectance_percent": {"450 nm": 50, "550 nm": 55, "633 nm": 59, "650 nm": 59}, "permittivity_at_633_nm": {"ε1": -5.9, "ε2": 17}, "dip_in_reflectance": {"wavelength_nm": 390, "reflectance_percent": 47}, "interband_ε2": {"0.5 eV": 49, "0.75 eV": 34, "1 eV": 27, "1.25 eV": 21, "1.5 eV": 19, "2 eV": 17, "3 eV": 13, "5 eV": 5.5}, "plasmonic_quality_−ε1/ε2_at_633_nm": 0.34, "colour_CIELAB": {"L*": 79, "a*": 1, "b*": 6, "C*": 6}, "sunlight_absorbed_by_an_opaque_piece_percent": 35, "daylight_through_a_10_nm_film_percent": 28, "width_of_hyperbolic_range_eV": 0.0, "absorption_of_a_small_sphere_in_water_um2_per_um3": {"400 to 700 nm": 18, "700 to 1350 nm": 5.3}, "mean_interband_ε2_from_800_to_2500_nm": 29}, "ground_state": {"method": "r²SCAN", "program": "dft", "energy_above_hull_meV_per_atom": 50, "magnetic_order": "ferromagnetic"}, "notes_on_the_results": {"notes": ["The free electrons' plasma energy is 6.46 eV (7.0 along a, 6.7 along b and 5.7 along c). The plasmon is given for light polarised along a, where the crystal conducts best. That polarisation's ε₁ first rises through zero at 3.17 eV, but with an ε₂ of 13 that is too damped to count as a plasmon. The lowest zero that is sharp, or has little loss, is the plasmon at 15.28 eV.", "For light polarised along a, the ε₂ of the transitions between bands is already over 1 at 0.3 eV, the lowest energy that is looked at, so no onset is given. A clear window, in which it stays under 1 just above the plasmon, is looked for only where the plasmon lies under 5 eV.", "At 633 nm, depending on the polarisation, it reflects 57% along a, 57% along b and 62% along c, a contrast of 5 points.", "The absorption of a small sphere of it in water has no strong, clear peak between 0.5 and 5 eV, but rises to 97 μm² per μm³ by 5 eV. The sphere's plasmon needs ε₁ near −3.5 and a small ε₂.", "From 2.96 eV to 3.52 eV, ε₁ is negative for one polarisation and positive for another, and that is the widest of several such stretches. But to count as hyperbolic it has to be larger in size than ε₂ in both, and no such range is 0.05 eV wide. Within that stretch it comes nearest at 3.28 eV, where ε is 0.46 + 13i along a, 1.3 + 14i along b and −1.7 + 13i along c.", "The remaining notes are on the crystal's structure and ground state.", "Learned potentials relaxed some other structures of this formula and put them higher, and DFT didn't calculate them, so one may still be lower."]}, "run_times": {"this_property": ["r²SCAN single point with independent-particle optics (4 atoms, 4,232 k-points, 2,116-point k-mesh for the optics, 71 bands, k·p interpolation between the k-points, spin-polarised): 2.8 min on 16 vCPUs (Intel Xeon)."]}}